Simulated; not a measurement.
{"formula": "Sr12Cu5In", "space_group": "Immm", "property": "relaxed structure and formation energy", "method": {"name": "r²SCAN", "program": "dft", "known_error": "On alloys and other crystals with few anions or none in our tests, it missed measured formation enthalpies by 0.05 eV per atom and volumes by 1.5% on average. Its competing phases and elements may have used any of our builds. Put on one zero, their energies agreed within 0.13 meV per atom in nine of ten, but about one magnetic run in fifty ended in another state."}, "notes": ["The hull is built from a list of measured and predicted phases of these elements, in the same method. Most of those were relaxed by a learned potential and then loosely by DFT, which in a few left the potential's cell as it was.", "In our tests the cohesive energies of 22 transition metals missed by 0.4 eV per atom on average, and a compound carries its elements' errors in proportion.", "The states at the Fermi level are averaged over about 0.1 eV.", "A label such as Sr1 counts that element's sites, in the structure's order.", "The formation energy is relative to fcc Sr (ferromagnetic in r²SCAN, unlike the real metal; the moments lower that metal by about 8 meV per Sr atom), fcc Cu and tetragonal In.", "Our list of phases has no other structure of this formula, so none was compared."], "caution": "Some of these results are doubtful; see the notes after them.", "structure": {"cell": {"a": 10.622, "b": 10.842, "c": 11.357}, "sites": [["Sr", "8l", 0, 0.1866, 0.22], ["Sr", "8m", 0.3031, 0, 0.3255], ["Sr", "8n", 0.2966, 0.1861, 0], ["Cu", "2a", 0, 0, 0], ["Cu", "4g", 0, 0.3857, 0], ["Cu", "4j", 0.5, 0, 0.1071], ["In", "2c", 0.5, 0.5, 0]], "relaxed_in": "r²SCAN", "before_relaxation": {"source": "a guess, made by putting other elements into a known structure and scaling its cell", "space_group": "Immm", "cell": {"a": 10.361, "b": 10.58, "c": 11.727}, "sites": [["Sr", "8l", 0, 0.1915, 0.2436], ["Sr", "8m", 0.2993, 0, 0.3336], ["Sr", "8n", 0.2829, 0.1826, 0], ["Cu", "2a", 0, 0, 0], ["Cu", "4g", 0, 0.3375, 0], ["Cu", "4j", 0.5, 0, 0.1281], ["In", "2c", 0.5, 0.5, 0]]}}, "values": {"formation_energy_eV_per_atom": -0.042, "energy_above_hull_meV_per_atom": 77, "cohesive_energy_eV_per_atom": 2.45, "band_gap_eV": 0.0, "states_at_fermi_level_per_eV_per_atom": 0.68, "unenhanced_sommerfeld_coefficient_mJ_per_K2_per_mol_of_atoms": 1.61, "density_g_per_cm3": 3.77, "volume_Å3_per_atom": 36.33, "magnetic_order": "none", "dimensions_of_bonding": 3, "is_polar": false, "nearest_neighbours_Å": {"Cu–Cu": 2.43, "Sr–Cu": 3.14, "Sr–In": 3.77}, "neighbours": {"Sr1": "3 Cu (1 at 3.21, 1 at 3.30 and 1 at 3.92 Å, the nearest two 80° apart), 1 In at 3.77 Å and 9 Sr at 3.99 to 4.08 Å", "Sr2": "3 Cu (2 at 3.14 and 1 at 3.25 Å), 1 In at 3.78 Å and 10 Sr at 3.96 to 4.21 Å", "Sr3": "4 Cu (2 at 3.20, 1 at 3.74 and 1 at 3.82 Å, the nearest two 45° apart), 7 Sr (2 at 4.02, 1 at 4.04 and 4 at 4.08 Å) and 1 In at 4.03 Å", "Cu1": "8 Sr (4 at 3.21 and 4 at 3.74 Å)", "Cu2 and Cu3": "1 Cu at 2.43 to 2.48 Å and 8 Sr (6 at 3.14 to 3.30 and 2 at 3.82 to 3.92 Å)", "In": "12 Sr (4 at 3.77, 4 at 3.78 and 4 at 4.03 Å) [icosahedron]"}, "lowest_mixture_of_other_formulas": [{"formula": "SrCu", "space_group": "P6_3/mmc", "share_of_atoms": 0.556, "formation_energy_eV_per_atom": -0.076, "structure_is_from": "the Materials Project"}, {"formula": "Sr", "share_of_atoms": 0.247}, {"formula": "Sr28In11", "space_group": "Imm2", "share_of_atoms": 0.197, "formation_energy_eV_per_atom": -0.388, "structure_is_from": "the Materials Project"}], "energy_above_that_mixture_meV_per_atom": 77}, "notes_on_the_results": {"notes": ["DFT reaches this structure both by itself and after a learned potential has taken the relaxation's first steps. No distortion of lower symmetry was looked for, except any that an order of spins or orbitals brings, so the crystal may be unstable against one.", "The crystal's relaxation moved far from the starting structure.", "No moments survive from a start with parallel spins."]}, "run_times": {"relaxation_and_ground_state": ["The learned potential PET-MAD, first guess at the structure, which DFT may not use (18 atoms): 13 s on 4 vCPUs (AMD EPYC).", "r²SCAN single point, 3 runs (18 atoms): from 44 s (72 k-points, light settings) to 1.9 min (16 k-points, spin-polarised) on 4 vCPUs (Intel Xeon), summing to 3.9 min.", "r²SCAN single point (18 atoms, 72 k-points, spin-polarised, light settings): 29 s on 16 vCPUs (Intel Xeon).", "r²SCAN relaxation, 3 runs (18 atoms): from 11 s (3×3×3 k-mesh, 7 steps) to 49 s (192 k-points, 3 steps) on 16 vCPUs, summing to 76 s.", "r²SCAN single point with band energies (18 atoms, 72 k-points, bands at 92 k-points): 27 s on 16 vCPUs (AMD EPYC).", "Together these used 51 vCPU-minutes."]}}